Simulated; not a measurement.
{"formula": "Mg3Pd12Sb", "space_group": "P4/mmm", "property": "plasma frequency and Fermi velocity", "method": {"name": "r²SCAN", "program": "The DFT code and BoltzTraP2 26.3.1", "known_error": "In our tests on 28 metals, its plasma frequencies missed the measured ones by 13% in the median and were mostly too high, most of all in the magnets Fe and FeSn, at 1.7 and 2.6 times the measured."}, "notes": ["BoltzTraP2 interpolated the bands from 1356 irreducible k-points. The sums over the Fermi surface are at 300 K, without spin–orbit coupling. The plasma frequency is Drude's, unscreened. All electrons are taken to have one mean free path λ, which isn't calculated. Correlations that make electrons heavier are left out."], "structure": {"cell": {"a": 3.97, "c": 15.679}, "sites": [["Mg", "1a", 0, 0, 0], ["Mg", "2g", 0, 0, 0.2463], ["Pd", "1c", 0.5, 0.5, 0], ["Pd", "1d", 0.5, 0.5, 0.5], ["Pd", "2h", 0.5, 0.5, 0.2472], ["Pd", "4i", 0, 0.5, 0.1231], ["Pd", "4i", 0, 0.5, 0.3721], ["Sb", "1b", 0, 0, 0.5]], "relaxed_in": "r²SCAN", "starting_structure": "a calculated one from the Alexandria database"}, "values": {"plasma_frequency_eV": 3.56, "rms_fermi_velocity_1e5_m_per_s": 3.16, "resistivity_times_mean_free_path_1e-16_ohm_m2": 15.7, "lowest_plasma_frequency_eV": 3.25, "highest_plasma_frequency_eV": 3.7, "resistivity_times_mean_free_path_along_best_axis_1e-16_ohm_m2": 14.2, "resistivity_times_mean_free_path_along_worst_axis_1e-16_ohm_m2": 20.1}, "ground_state": {"method": "r²SCAN", "program": "dft", "energy_above_hull_meV_per_atom": 12, "magnetic_order": "none"}, "notes_on_the_results": {"notes": ["The plasma frequency is 3.70 eV in the ab plane and 3.25 along c, with a root mean square of 3.56. On their own k-mesh, these sums have 0.75 states per eV and atom at the Fermi level.", "The resistivity times λ is 14.2 × 10⁻¹⁶ Ω m² in the ab plane and 20.1 along c, with a harmonic mean of 15.7."]}, "run_times": {"this_property": ["r²SCAN single point with band energies, 11 runs (16 atoms, 196 k-points): from 11 s (bands at 44 k-points) to 51 s (bands at 320 k-points) on 16 vCPUs (Intel Xeon), summing to 7.2 min.", "BoltzTraP2, band interpolation and Boltzmann transport, 5 runs (16 atoms): from 6 s (13 bands, 44 irreducible k-points) to 25 s (13 bands, 1,356 irreducible k-points) on 4 vCPUs (AMD EPYC), summing to 56 s.", "Together these used 2.0 vCPU-hours."]}}